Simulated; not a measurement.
{"formula": "CaZnGa", "space_group": "C2/m", "property": "Bader charges", "method": {"name": "r²SCAN, with Bader's analysis of the density", "program": "our DFT code", "known_error": "In our tests on over 100 crystals, our DFT code's and VASP's mean charges of an element differed by 0.01 e in the median, and by about 0.3 e at most, in perchlorates, where our DFT code's match a calculation with all the electrons."}, "notes": ["A Bader charge is not an oxidation state: in a salt it's usually smaller, and in an alloy it also counts how the atoms share the space.", "Our own script averages the atoms' charges, and gives any maximum of the density on a bond between two like atoms of a non-metal or metalloid to those atoms.", "Electrons between the atoms, as in an electride, count as an atom's unless the density has a maximum there."], "caution": "The crystal's structure or ground state is in some doubt; see the notes after the results.", "values": {"mean_charges_e": {"Ca": 1.35, "Zn": -0.56, "Ga": -0.79}, "mean_basin_volumes_Å3": {"Ca": 14.3, "Zn": 22.4, "Ga": 25.4}}, "structure": {"cell": {"a": 10.555, "b": 4.454, "c": 7.255, "beta": 133.21}, "sites": [["Ca", "4i", 0.0406, 0, 0.2933], ["Zn", "4i", 0.334, 0, 0.2787], ["Ga", "4i", 0.3372, 0, 0.8887]], "relaxed_in": "r²SCAN", "starting_structure": "a calculated one from the Alexandria database"}, "ground_state": {"method": "r²SCAN", "program": "our DFT code", "energy_above_hull_meV_per_atom": 8, "magnetic_order": "none"}, "notes_on_the_results": {"notes": ["The remaining notes are on the crystal's structure and ground state.", "The crystal lies 8 meV per atom above another structure of this formula, one from our own calculations in space group Imm2."]}, "run_times": {"this_property": ["Our DFT code, r²SCAN single point with Bader charges (6 atoms, 768 k-points): 27 s on 4 vCPUs (AMD EPYC)."]}}